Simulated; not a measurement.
{"formula": "BaCdF4", "space_group": "Cmc2_1", "property": "spin–orbit splittings at the band edges", "method": {"name": "r²SCAN with spin–orbit coupling", "program": "dft", "known_error": "In our tests on 11 semiconductors with no atom heavier than tellurium, r²SCAN's split-off energies were typically 5% under the measured ones (in Carrier and Wei, arXiv:cond-mat/0403409), while its gaps are usually too narrow, and its spin splittings have had only one test against measurement (Sakano et al., arXiv:1205.3005)."}, "notes": ["The bands, and so the gap, were made self-consistent with spin–orbit coupling, with no atom moved.", "Coordinates of k are in the reciprocal axes of the conventional cell.", "The remaining notes are on the crystal's structure and ground state.", "The gap of a halide in r²SCAN is typically 25 to 35% too narrow, by our tests."], "structure": {"cell": {"a": 4.391, "b": 15.937, "c": 5.866}, "sites": [["Ba", "4a", 0, 0.1664, 0], ["Cd", "4a", 0, 0.416, 0.0436], ["F", "4a", 0, 0.0916, 0.5613], ["F", "4a", 0, 0.2979, 0.2575], ["F", "4a", 0, 0.322, 0.7676], ["F", "4a", 0, 0.4553, 0.4194]], "relaxed_in": "r²SCAN", "starting_structure": "a calculated one, made by putting other elements into a structure from the Materials Project or the Crystallography Open Database and relaxing it with the learned potential PET-OMat"}, "values": {"r²SCAN_gap_without_the_coupling_eV": 4.61, "r²SCAN_gap_with_the_coupling_eV": 4.6, "valence_top_at": "near k = (0.5, 0, 0.25)", "conduction_bottom_at": "Γ", "valence_spin_splitting_meV": 0, "conduction_spin_splitting_meV": 0, "conduction_spin_splitting_coefficient_α_eV_Å": "under 0.05"}, "ground_state": {"method": "r²SCAN", "program": "dft", "energy_above_hull_meV_per_atom": 35, "magnetic_order": "none"}, "notes_on_the_results": {"notes": ["Without the coupling, neither edge is a threefold level that lies clear of the other bands, so no split-off energy is given.", "Spins at the valence edge: the band's two branches lie within 1 meV of each other. The edge is a valley away from the k-points at which time reversal makes them meet, so it has no linear coefficient.", "Spins at the conduction edge: the band's two branches lie within 1 meV of each other. Near Γ they have no splitting that is linear in k, or one with a coefficient under 0.05 eV Å."]}, "run_times": {"this_property": ["r²SCAN+SOC single point with band energies (12 atoms, 48 k-points, with a search for the band edges over many further k-points): 63 s on 16 vCPUs (Intel Xeon)."]}}